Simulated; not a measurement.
{"formula": "YbCO3", "space_group": "Pmmn", "property": "relaxed structure and formation energy", "method": {"name": "r²SCAN", "program": "our DFT code", "known_error": "On oxides and halides in our tests, it missed measured formation enthalpies by 0.07 eV per atom and volumes by 1% on average. Its competing phases and elements may have used any of our builds. Put on one zero, their energies agreed within 0.13 meV per atom in nine of ten, but about one magnetic run in fifty ended in another state."}, "notes": ["A learned potential took the relaxation's first steps, and DFT finished it. No distortion of lower symmetry was looked for, except any that an order of spins or orbitals brings, so the crystal may be unstable against one.", "The values with spin–orbit coupling rest on a further run, with no atom moved. All the others leave it out. In our tests on six compounds, our DFT code and VASP differed by 0.01 eV per atom on average in the coupling's effect on the formation energy.", "The hull is built from a list of measured and predicted phases of these elements, in the same method. Most of those were relaxed by a learned potential and then loosely by DFT, which in a few left the potential's cell as it was.", "A label such as O1 counts that element's sites, in the structure's order.", "The formation energy is relative to fcc Yb, graphite and O₂ molecules.", "r²SCAN binds trivalent Yb too weakly, by about 0.6 eV for each Yb atom beyond its usual error, and divalent YbCl₂ by 0.4, in our tests against measurement.", "With spin–orbit coupling a gap in r²SCAN is usually too narrow, so it needn't be nearer the real one than the gap without."], "structure": {"origin_choice": 2, "cell": {"a": 4.848, "b": 5.014, "c": 4.32}, "sites": [["Yb", "2a", 0.25, 0.25, 0.1077], ["C", "2b", 0.25, 0.75, 0.4968], ["O", "2b", 0.25, 0.75, 0.1966], ["O", "4e", 0.25, 0.5263, 0.6408]], "relaxed_in": "r²SCAN", "before_relaxation": {"source": "a calculated one from the Alexandria database", "space_group": "Pmmn", "origin_choice": 2, "cell": {"a": 4.819, "b": 4.923, "c": 4.266}, "sites": [["Yb", "2a", 0.25, 0.25, 0.1106], ["C", "2b", 0.25, 0.75, 0.4935], ["O", "2b", 0.25, 0.75, 0.1873], ["O", "4e", 0.25, 0.5208, 0.6394]]}}, "values": {"formation_energy_eV_per_atom": -2.213, "energy_above_hull_meV_per_atom": 211, "cohesive_energy_eV_per_atom": 5.84, "band_gap_eV": 0.97, "gap_is_direct": false, "least_direct_gap_eV": 1.0, "density_g_per_cm3": 7.37, "volume_Å3_per_atom": 10.5, "magnetic_order": "none", "formation_energy_with_spin_orbit_eV_per_atom": -2.189, "band_gap_with_spin_orbit_eV": 0.57, "least_direct_gap_with_spin_orbit_eV": 0.58, "dimensions_of_bonding": 3, "is_polar": false, "nearest_neighbours_Å": {"C–O": 1.28, "Yb–O": 2.45}, "neighbours": {"Yb": "12 O at 2.45 to 2.88 Å [YbO₁₂ anticuboctahedron]", "C": "3 O (2 at 1.28 and 1 at 1.30 Å)", "O1": "1 C at 1.30 Å and 4 Yb (2 at 2.54 and 2 at 2.76 Å)", "O2": "1 C at 1.28 Å and 4 Yb (1 at 2.45, 1 at 2.69 and 2 at 2.88 Å)"}, "shortest_distances_of_other_pairs_Å": {"Yb–C": 2.97, "Yb–Yb": 3.61}, "lowest_mixture_of_other_formulas": [{"formula": "Yb2O2(CO3)", "space_group": "Cmcm", "share_of_atoms": 0.8, "formation_energy_eV_per_atom": -2.774, "structure_is_by_analogy": true}, {"formula": "CO2", "space_group": "Pa-3", "share_of_atoms": 0.15, "formation_energy_eV_per_atom": -1.365, "structure_is_from": "the Materials Project"}, {"formula": "C", "share_of_atoms": 0.05}], "energy_above_that_mixture_meV_per_atom": 211}, "notes_on_the_results": {"notes": ["Through its 12 O, Yb shares faces with 6 Yb, edges with 6 Yb and 4 C, and corners with 2 Yb and 4 C. Through its 3 O, C shares edges with 4 Yb, and corners with 4 Yb.", "Another structure of this formula, one built by analogy in space group C2, lies 121 meV per atom below the crystal. That structure has a formation energy of −2.334 eV per atom and 12.6 Å³ per atom, and is listed with 30 atoms in its primitive cell. On its own mesh of k-points, that structure's gap is 0.5 eV in r²SCAN (a full calculation, which looks between those k-points, may find it up to 1 eV narrower, or closed).", "No moments survive from a start with parallel spins.", "The band gap is indirect, from the zone-boundary point k = (0, 0, 0.5) to the zone-boundary point k = (0.5, 0, 0). The least direct gap lies at the zone-boundary point k = (0.5, 0, 0). r²SCAN puts ytterbium's filled 4f states too high, so the real gap may be much wider than r²SCAN's. Here k is in the reciprocal axes of the conventional cell."]}, "run_times": {"relaxation_and_ground_state": ["The learned potential PET-MAD, first guess at the structure, which DFT may not use (10 atoms): 12 s on 4 vCPUs (Intel Xeon).", "Our DFT code, r²SCAN single point, 4 runs (10 atoms): from 8 s (120 k-points) to 24 s (360 k-points) on 4 vCPUs (Intel Xeon), summing to 57 s.", "Our DFT code, r²SCAN relaxation, 2 runs (10 atoms): 11 s (180 k-points, 2 steps) and 19 s (96 k-points, 9 steps) on 4 vCPUs (Intel Xeon).", "Our DFT code, r²SCAN single point with band energies (10 atoms, 192 k-points, bands at 210 k-points): 6 s on 16 vCPUs (Intel Xeon).", "Our DFT code, r²SCAN single point with band energies (10 atoms, 192 k-points, bands at 35 k-points): 25 s on 4 vCPUs (Intel Xeon).", "Our DFT code, r²SCAN+SOC single point with band energies, 2 runs (10 atoms, 120 k-points): 5 s (with a search for the band edges over many further k-points) and 9 s (bands at 14 k-points) on 16 vCPUs.", "Together these used 14 vCPU-minutes."]}}